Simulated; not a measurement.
{"formula": "Rh2FeGe", "space_group": "I4/mmm", "property": "band gap", "method": {"name": "HSE06, without phonons or spin–orbit coupling", "program": "dft", "known_error": "In our tests HSE06 closed several narrow gaps, of up to 0.3 eV, and an optical one of 0.75 eV. A zero can also be false where the real crystal has a lower symmetry."}, "notes": ["The remaining notes are on the crystal's structure and ground state.", "r²SCAN puts the magnetic metals Cr, Fe and Co too low in energy beside many of their compounds, so one that has been made can seem unstable, most of all where that element is among its competing phases.", "r²SCAN can give a metal moments that are too large, or that the real one lacks, and can choose the wrong order."], "caution": "The crystal's structure or ground state is in some doubt; see the notes after the results.", "values": {"band_gap_eV": 0.0}, "structure": {"cell": {"a": 3.994, "c": 6.758}, "sites": [["Rh", "4d", 0, 0.5, 0.25], ["Fe", "2a", 0, 0, 0], ["Ge", "2b", 0, 0, 0.5]], "relaxed_in": "r²SCAN", "starting_structure": "a calculated one from the Alexandria database"}, "ground_state": {"method": "r²SCAN", "program": "dft", "energy_above_hull_meV_per_atom": 9, "band_gap_eV": 0.0, "magnetic_order": "ferromagnetic"}, "notes_on_the_results": {"notes": ["Neither spin has a gap at the Fermi level in HSE06.", "The remaining notes are on the crystal's structure and ground state.", "Learned potentials relaxed some other structures of this formula and put them higher, and DFT didn't calculate them, so one may still be lower."]}, "run_times": {"this_property": ["HSE06 single point with band energies (4 atoms, 245 k-points, bands at 13 k-points, spin-polarised): 19 s on 16 vCPUs (AMD EPYC).", "HSE06 single point (4 atoms, 245 k-points, spin-polarised): 15 s on 16 vCPUs (AMD EPYC).", "Together these used 9.1 vCPU-minutes."]}}